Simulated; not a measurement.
{"formula": "TcCl3", "space_group": "R-3m", "property": "altermagnetism and spin splitting", "method": {"name": "r²SCAN+rVV10", "program": "dft", "known_error": "Its classing of a given order agreed with a second analysis for all 137 antiferromagnets in our tests, so it is as sure as the calculated order and structure."}, "notes": ["The remaining notes are on the crystal's structure and ground state.", "Without a U, the gap in r²SCAN+rVV10 of a compound with moments on an open d shell can be several times too narrow.", "r²SCAN+rVV10 can choose the wrong magnetic order, or give one to a crystal that really has none."], "caution": "The crystal's structure or ground state is in some doubt; see the notes after the results.", "structure": {"cell": {"a": 10.191, "c": 19.999}, "sites": [["Tc", "18h", 0.0797, 0.9203, 0.2731], ["Cl", "18h", 0.1051, 0.8949, 0.1632], ["Cl", "18h", 0.1056, 0.8944, 0.3898], ["Cl", "18h", 0.1556, 0.8444, 0.7239]], "relaxed_in": "r²SCAN+rVV10", "starting_structure": "a measured one from the Crystallography Open Database"}, "values": {"is_altermagnet": false, "largest_spin_moment_within_a_sphere_μB": 0.87}, "ground_state": {"method": "r²SCAN+rVV10", "program": "dft", "energy_above_hull_meV_per_atom": 0, "magnetic_order": "antiferromagnetic"}, "notes_on_the_results": {"notes": ["In the calculated order, spins are opposed in 2/3 of the Tc–Tc pairs at 2.44 Å. The real crystal's pattern can be another.", "It isn't an altermagnet, since an inversion takes one spin's atoms to the other's, which makes the two spins' bands the same at every k-point. None of the orders that were searched is one.", "The remaining notes are on the crystal's structure and ground state.", "In its magnetic order, a distortion strains the crystal by up to 0.4% and shifts atoms by up to 0.04 Å, which is averaged out in the structure that is given."]}}